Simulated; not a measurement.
{"formula": "FeNi12Sb3", "space_group": "P4/mmm", "property": "magnetocrystalline anisotropy and orbital moments", "method": {"name": "r²SCAN with spin–orbit coupling, in the projected form, by second variation, summed by tetrahedra", "program": "dft", "known_error": "On 20 ferromagnetic metals in our tests, given their measured structures and orders, it had the measured easy direction for 16 and the anisotropy constant within a factor of two for 10, but another order can reverse its sign. r²SCAN has no unique form for spins that can tilt. On 60 random magnets with small cells, in the DFT code but with smearing, older PAW data and coarser k-meshes, the spin–orbit part in its multicollinear form, which we trust less, differed from the projected form's by a median of 21%, and had the other sign for 6. In the projected form, second variation came within 10% of self-consistent runs for 56 of the 58 of those that had both."}, "notes": ["These values belong to the calculated collinear order, which may well not be the real one, and another order would have others.", "The anisotropy is for 0 K, and includes the dipolar energy. We haven't tested the orbital moments against measurements.", "An element's sites are numbered as they come in the structure.", "The remaining notes are on the crystal's structure and ground state.", "r²SCAN puts the magnetic metals Cr, Fe and Co too low in energy beside many of their compounds, so one that has been made can seem unstable, most of all where that element is among its competing phases.", "r²SCAN can give a metal moments that are too large, or that the real one lacks, and can choose the wrong order."], "caution": "The crystal's structure or ground state is in some doubt; see the notes after the results.", "values": {"anisotropy_constant_MJ_per_m3": -0.59, "anisotropy_energy_meV_per_magnetic_atom": -0.12, "easy_plane_at_right_angles_to": "c", "direction_is_clear_of_the_k_point_error": true, "field_that_turns_it_out_of_the_plane_T": 3.9, "spin_magnetisation_T": 0.38, "orbital_moments_μB": {"spins along c": {"Fe": 0.052, "Ni1": 0.045, "Ni2": 0.005, "Ni3": 0.006, "Ni4": 0.037}, "spins along a": {"Fe": 0.053, "Ni1": 0.051, "Ni2": 0.007, "Ni3": 0.011, "Ni4": 0.033}}}, "structure": {"cell": {"a": 3.663, "c": 14.503}, "sites": [["Fe", "1a", 0, 0, 0], ["Ni", "1c", 0.5, 0.5, 0], ["Ni", "1d", 0.5, 0.5, 0.5], ["Ni", "2h", 0.5, 0.5, 0.2456], ["Ni", "4i", 0, 0.5, 0.1142], ["Ni", "4i", 0, 0.5, 0.3722], ["Sb", "1b", 0, 0, 0.5], ["Sb", "2g", 0, 0, 0.2426]], "relaxed_in": "r²SCAN", "starting_structure": "a calculated one from the Alexandria database"}, "ground_state": {"method": "r²SCAN", "program": "dft", "energy_above_hull_meV_per_atom": 41, "magnetic_order": "ferromagnetic", "kind_of_order_is_decided_in_this_method": false}, "notes_on_the_results": {"notes": ["Spin–orbit coupling is added to the collinear state by second variation. In r²SCAN the spin moments within atomic spheres are Fe 3.25, Ni1 0.80, Ni2 0.07, Ni3 0.13, Ni4 0.55 μB. The magnetic atoms are taken to be those of Fe, Ni1 and Ni4.", "The spins lie in the plane at right angles to c. Along c they cost 0.119 meV per magnetic atom more, so K = −0.59 MJ/m³, to within about 0.10 from the k-points and how they are summed.", "In meV per magnetic atom, the energy along a less that along c is made of −0.058 from spin–orbit coupling in second variation with smearing, −0.039 from removing the smearing and −0.021 from the dipolar fields between the atoms (without a sample's shape). Half the change in each element's spin–orbit energy is Fe −0.008, Ni −0.031, Sb −0.022. That splits what two elements cause together equally between them, and would add up to the first part if second order were exact. The shares leave out what removing the smearing adds, so they are at best a rough guide to which element causes the anisotropy.", "Orbital moments are means over a site's atoms, projected on orthogonalised (Löwdin) atomic orbitals, in second variation, and positive where parallel to the atom's spin.", "As a magnet it has no easy axis, and so no magnetic hardness.", "The dipolar part is summed over the spin density of the run without spin–orbit coupling. It leaves out each atom's field on itself, taking an atom to be all the points that lie nearest to it.", "In its projected form, r²SCAN sees the spin density only along the direction that is being tested, so a tilt of the spins away from that direction has no exchange field.", "The finest k-mesh has 5,400 points. The directions' energies are summed on it by tetrahedra, which have no smearing but converge more slowly with the k-mesh. The density, the spin and orbital moments and the elements' shares have a Gaussian smearing of 0.1 eV. The PAW data and the cutoff, of 561 eV, are the defaults of the DFT code.", "The remaining notes are on the crystal's structure and ground state.", "The magnetic order is undecided, since the lowest states are too close to rank with confidence."]}, "run_times": {"this_property": ["r²SCAN single point (16 atoms, 200 k-points, spin-polarised): 51 s on 8 vCPUs (Intel Xeon).", "NumPy and SciPy, dipolar sum over the spin density: 10 s on 8 vCPUs (Intel Xeon).", "r²SCAN single point with force-theorem magnetic anisotropy, continued from the converged state, 2 runs (16 atoms, 200 k-points, spin-polarised): 5.4 min (1,600-point k-mesh for the non-self-consistent bands) and 13 min (5,400-point k-mesh for the non-self-consistent bands) on 8 vCPUs (Intel Xeon).", "Together these used 2.5 vCPU-hours."]}}